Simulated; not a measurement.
{"formula": "SrCu2S2", "space_group": "I4_1/amd", "property": "relaxed structure and formation energy", "method": {"name": "r²SCAN", "program": "dft", "known_error": "On compounds other than oxides and halides in our tests, it missed measured formation enthalpies by 0.06 eV per atom and volumes by 1.6% on average. Its competing phases and elements may have used any of our builds. Put on one zero, their energies agreed within 0.13 meV per atom in nine of ten, but about one magnetic run in fifty ended in another state."}, "notes": ["A learned potential took the relaxation's first steps, and DFT finished it. No distortion of lower symmetry was looked for, except any that an order of spins or orbitals brings, so the crystal may be unstable against one.", "The hull is built from a list of measured and predicted phases of these elements, in the same method. Most of those were relaxed by a learned potential and then loosely by DFT, which in a few left the potential's cell as it was.", "In our tests the cohesive energies of 22 transition metals missed by 0.4 eV per atom on average, and a compound carries its elements' errors in proportion.", "The formation energy is relative to fcc Sr (ferromagnetic in r²SCAN, unlike the real metal; the moments lower that metal by about 8 meV per Sr atom), fcc Cu and orthorhombic S₈.", "r²SCAN puts Cu's and Ag's filled d levels too high, so such a compound's gap is typically 0.6 to 1.1 eV too narrow, and can close."], "structure": {"origin_choice": 2, "cell": {"a": 6.073, "c": 11.984}, "sites": [["Sr", "4a", 0, 0.75, 0.125], ["Cu", "8d", 0, 0, 0.5], ["S", "8e", 0, 0.25, 0.1238]], "relaxed_in": "r²SCAN", "before_relaxation": {"source": "a calculated one, made by putting other elements into a structure from the Materials Project or the Crystallography Open Database and relaxing it with the learned potential PET-OMat", "space_group": "I4_1/amd", "origin_choice": 2, "cell": {"a": 6.105, "c": 12.025}, "sites": [["Sr", "4a", 0, 0.75, 0.125], ["Cu", "8d", 0, 0, 0.5], ["S", "8e", 0, 0.25, 0.1233]]}}, "values": {"formation_energy_eV_per_atom": -1.077, "energy_above_hull_meV_per_atom": 42, "cohesive_energy_eV_per_atom": 4.18, "band_gap_eV": 2.09, "gap_is_direct": false, "least_direct_gap_eV": 2.12, "density_g_per_cm3": 4.19, "volume_Å3_per_atom": 22.1, "magnetic_order": "none", "dimensions_of_bonding": 3, "is_polar": false, "nearest_neighbours_Å": {"Cu–S": 2.14, "Sr–S": 2.98}, "neighbours": {"Sr": "6 S (2 at 2.98 and 4 at 3.04 Å) [SrS₆ octahedron]", "Cu": "2 S at 2.14 Å (180° apart)", "S": "2 Cu at 2.14 Å (90° apart) and 3 Sr (1 at 2.98 and 2 at 3.04 Å)"}, "shortest_distances_of_other_pairs_Å": {"Cu–Cu": 3.04, "Sr–Cu": 3.71}, "lowest_mixture_of_other_formulas": [{"formula": "Cu3S2", "space_group": "P-42_1m", "share_of_atoms": 0.5, "formation_energy_eV_per_atom": -0.267, "structure_is_by_analogy": true}, {"formula": "SrS", "space_group": "Fm-3m", "share_of_atoms": 0.4, "formation_energy_eV_per_atom": -2.464, "structure_is_from": "the Materials Project"}, {"formula": "Cu", "share_of_atoms": 0.1}], "energy_above_that_mixture_meV_per_atom": 42}, "notes_on_the_results": {"notes": ["Through its 6 S, Sr shares edges with 4 Sr, and corners with 4 Sr (Sr–S–Sr 179°). That count leaves out Cu.", "Another structure of this formula, one built by analogy in space group Pnma, lies 30 meV per atom below the crystal. That structure has a formation energy of −1.108 eV per atom and 18.0 Å³ per atom, and is listed with 20 atoms in its primitive cell. On its own mesh of k-points, that structure's gap is 1.2 eV in r²SCAN.", "No moments survive from a start with parallel spins.", "The band gap is indirect, from Γ to the zone-boundary point k = (0, 0, 1). The least direct gap lies at Γ. Here k is in the reciprocal axes of the conventional cell."]}, "run_times": {"relaxation_and_ground_state": ["The learned potential PET-MAD, first guess at the structure, which DFT may not use (10 atoms): 15 s on 4 vCPUs (Intel Xeon).", "r²SCAN single point, 2 runs (10 atoms): 11 s (75 k-points, spin-polarised) and 15 s (200 k-points) on 4 vCPUs (Intel Xeon).", "r²SCAN relaxation (10 atoms, 75 k-points, 4 steps): 3 s on one H100 GPU.", "r²SCAN single point with band energies, 2 runs (10 atoms, 75 k-points): 6 s (bands at 14 k-points) and 18 s (bands at 49 k-points) on 4 vCPUs (Intel Xeon).", "Together these used 4.3 vCPU-minutes and 3 s of an H100."]}}